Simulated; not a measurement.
{"formula": "EuThF6", "space_group": "Cmme", "property": "Mössbauer parameters", "of": {"nucleus": "151Eu"}, "method": {"name": "r²SCAN", "program": "dft", "known_error": "In our tests its isomer shifts missed 26 measured ones by 1.3 mm/s on average, of a range of 14."}, "notes": ["The parameters are for atoms at rest. Velocities are for the γ ray of 21.54 keV. The coupling is eQVzz, for the ground level's tabulated quadrupole moment Q of +903 mb (Stone, IAEA, INDC(NDS)-0833, 2021).", "The isomer shift is against EuF₃, from the density at the nucleus by a straight line that is fitted to the measured shifts of 26 sites. It spreads the shifts of Eu(II) about half as widely again as they are measured. For Eu(III) it has held only in oxides and a fluoride. Beside Cl and Br, r²SCAN left that ion partly divalent, and its shift 4 mm/s too low. We haven't compared this nucleus's calculated couplings with measured ones.", "Spin–orbit coupling is left out, which can move the gradients at and beside Eu and Th. In our tests it moved some heavy elements' by next to nothing, and Bi's in Bi₂Se₃ by over half.", "The gradients are those of the magnetic state, whose order, uneven filling of the orbitals or slight distortion can give a site a gradient or an asymmetry that the structure's symmetry forbids.", "The remaining notes are on the crystal's structure and ground state.", "r²SCAN can make the volume of a compound of divalent Eu 5% too small.", "r²SCAN puts europium's filled 4f states too high, so the real gap may be much wider than r²SCAN's.", "With spin–orbit coupling a gap in r²SCAN is usually too narrow, so it needn't be nearer the real one than the gap without.", "r²SCAN can choose the wrong magnetic order, or give one to a crystal that really has none."], "caution": "The crystal's structure or ground state is in some doubt; see the notes after the results.", "structure": {"cell": {"a": 8.152, "b": 11.442, "c": 5.601}, "sites": [["Eu", "4g", 0, 0.25, 0.4689], ["Th", "4a", 0.25, 0, 0], ["F", "8m", 0, 0.0867, 0.1591], ["F", "16o", 0.1823, 0.1326, 0.7205]], "relaxed_in": "r²SCAN", "starting_structure": "a calculated one, made by putting other elements into a structure from the Materials Project or the Crystallography Open Database and relaxing it with the learned potential PET-OMat"}, "values": {"sites": {"Eu": {"isomer_shift_mm_per_s": -15.6, "quadrupole_coupling_mm_per_s": 8.64, "Vzz_1e21_V_per_m2": 6.87, "asymmetry": 0.46, "Vzz_axis": "along a"}}}, "ground_state": {"method": "r²SCAN", "program": "dft", "energy_above_hull_meV_per_atom": 13, "magnetic_order": "ferromagnetic", "kind_of_order_is_decided_in_this_method": false}, "notes_on_the_results": {"notes": ["No hyperfine field is given, since in our tests at Eu and Gd its contact part was 3 to 8 times the whole measured field.", "The remaining notes are on the crystal's structure and ground state.", "The magnetic order is undecided, since the lowest states are too close to rank with confidence."]}, "run_times": {"this_property": ["r²SCAN single point with electric field gradients (16 atoms, 160 k-points, spin-polarised): 45 s on 16 vCPUs (Intel Xeon)."]}}